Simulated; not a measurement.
{"formula": "Zn2GeSiN4", "space_group": "I-42m", "property": "Seebeck coefficient against doping and temperature", "of": {"carriers": "electrons"}, "method": {"name": "Boltzmann equation at a constant relaxation time, on r²SCAN's bands with spin–orbit coupling", "program": "The DFT code and BoltzTraP2 26.3.1", "known_error": "In our only tests with gaps over 1 eV in r²SCAN, on three oxides and TiCoSb, whose gaps reach 2.2 eV, it fell short of all 14 measured coefficients, typically by a third."}, "notes": ["BoltzTraP2 interpolated the bands from 146 k-points that symmetry leaves distinct, and misses further points near the edges by about 1 meV.", "Each mass is that of one parabolic band with as many electrons and the same conductivity or Seebeck coefficient.", "The values without an axis are for grains of all orientations side by side.", "While one sign of carrier conducts, the coefficient depends on how the relaxation time changes with energy, and not on its length. The second set of values has scattering in proportion to the density of states, which in doped crystals missed measurements by more, nearly always falling short, and sometimes had the wrong sign.", "The highest power factor is sought among the dopings of 10¹⁷ to 10²¹ per cm³ that give the coefficient the carriers' own sign, and leave the Fermi level within 0.5 eV of the gap.", "Doping only moves the Fermi level in the static crystal's bands, which is crude at 10²¹ per cm³. Phonon drag and polarons are left out, and whether the crystal can be so doped or so heated isn't calculated.", "The remaining notes are on the crystal's structure and ground state.", "The gap in r²SCAN is typically 20 to 30% too narrow, by our tests."], "caution": "Some of these results are doubtful; see the notes after them.", "values": {"net_doping_per_cm3": [1e+18, 1e+19, 1e+20, 1e+21], "seebeck_coefficient_microvolt_per_K": {"300 K": [-324, -145, -39, null], "600 K": [-415, -224, -77, null], "900 K": [-470, -275, -110, null]}, "seebeck_coefficient_with_scattering_by_density_of_states_microvolt_per_K": {"300 K": [-275, -106, -20, null], "600 K": [-364, -176, -43, null], "900 K": [-416, -223, -67, null]}, "seebeck_coefficient_by_axis_microvolt_per_K": {"a": {"300 K": [-324, -144, -39, null], "600 K": [-414, -223, -76, null], "900 K": [-469, -274, -109, null]}, "c": {"300 K": [-325, -146, -40, null], "600 K": [-416, -225, -78, null], "900 K": [-472, -277, -112, null]}}, "conductivity_over_relaxation_time_1e18_per_ohm_m_s": {"300 K": [0.1, 1.0, 8.9, null], "600 K": [0.099, 0.98, 8.8, null], "900 K": [0.095, 0.94, 8.5, null]}, "conductivity_over_relaxation_time_by_axis_1e18_per_ohm_m_s": {"a": {"300 K": [0.12, 1.1, 9.8, null], "600 K": [0.11, 1.1, 9.7, null], "900 K": [0.1, 1.0, 9.4, null]}, "c": {"300 K": [0.08, 0.78, 7.1, null], "600 K": [0.077, 0.76, 7.0, null], "900 K": [0.074, 0.73, 6.8, null]}}, "fermi_level_above_the_conduction_band_bottom_eV": {"300 K": [-0.03, 0.05, 0.27, null], "600 K": [-0.12, 0.02, 0.26, null], "900 K": [-0.23, -0.04, 0.24, null]}, "conductivity_mass_in_electron_masses": {"300 K": [0.27, 0.28, 0.32, null], "600 K": [0.28, 0.29, 0.32, null], "900 K": [0.3, 0.3, 0.33, null]}, "seebeck_mass_in_electron_masses": {"300 K": [0.27, 0.27, 0.28, null], "600 K": [0.27, 0.27, 0.29, null], "900 K": [0.28, 0.28, 0.29, null]}, "highest_power_factor_over_relaxation_time_1e10_W_per_m_K2_s": {"300 K": 2.1, "600 K": 5.9, "900 K": 11}, "doping_at_that_power_factor_per_cm3": {"300 K": 1e+19, "600 K": 4e+19, "900 K": 7e+19}, "seebeck_coefficient_at_that_power_factor_microvolt_per_K": {"300 K": -132, "600 K": -133, "900 K": -135}, "gap_of_these_bands_eV": 2.23}, "structure": {"cell": {"a": 4.309, "c": 9.227}, "sites": [["Zn", "4d", 0, 0.5, 0.25], ["Ge", "2a", 0, 0, 0], ["Si", "2b", 0, 0, 0.5], ["N", "8i", 0.2383, 0.2383, 0.3919]], "relaxed_in": "r²SCAN", "starting_structure": "a calculated one from the Alexandria database"}, "ground_state": {"method": "r²SCAN", "program": "dft", "energy_above_hull_meV_per_atom": 73, "magnetic_order": "none"}, "notes_on_the_results": {"notes": ["The bands have a gap of 2.23 eV, against a gap of 2.22 eV without spin–orbit coupling.", "Within 0.3 eV of their bottom, the conduction bands have minima at Γ (one valley).", "A null Seebeck coefficient at one doping is where the Fermi level would lie over 0.5 eV beyond the gap, which wasn't calculated.", "The remaining notes are on the crystal's structure and ground state.", "Another structure of this formula, one from the Materials Project in space group P2_1, lies 67 meV per atom below the crystal."]}, "run_times": {"this_property": ["r²SCAN+SOC single point with band energies, 2 runs (8 atoms, 128 k-points): 9 s (bands at 50 k-points) and 12 s (bands at 113 k-points) on 16 vCPUs (Intel Xeon).", "r²SCAN+SOC single point with band energies (8 atoms, 128 k-points, bands at 19 k-points): 22 s on 4 vCPUs (Intel Xeon).", "BoltzTraP2, band interpolation and Boltzmann transport (8 atoms, 8 bands, 146 irreducible k-points): 8 s on 4 vCPUs (AMD EPYC).", "BoltzTraP2, band interpolation and search for valleys (8 atoms, 8 bands, 146 irreducible k-points): 3 s on 4 vCPUs (AMD EPYC).", "Together these used 7.8 vCPU-minutes."]}}